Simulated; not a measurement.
{"formula": "Rb2VI4Br2", "space_group": "C2/m", "property": "refractive index and optical absorption", "method": {"name": "r²SCAN+U+rVV10 by independent particles, moved to HSE06's gap, without excitons, local fields, phonons or spin–orbit coupling", "program": "dft", "known_error": "We have no test on magnets, and in our tests on 54 other crystals with direct gaps over 1.2 eV, it missed the refractive index measured below the gap by 3% on average."}, "notes": ["Spin–orbit coupling, which is left out, may change the gap and this spectrum.", "HSE06 can hold up moments and open a false gap in a compound that is really a metal, as many with one d electron or a mixed valence are.", "The onsets share the error of HSE06's gap. In our tests on 44 magnetic insulators of 3d metals, HSE06 missed the measured gap, mostly an edge of absorption, by 0.7 eV on average, and was usually too wide.", "Coordinates of k are in the reciprocal axes of the conventional cell.", "The remaining notes are on the crystal's structure and ground state.", "The ground state's two gaps alone don't show whether spin–orbit coupling has inverted the bands.", "In our tests on five chlorides and bromides, the gap in r²SCAN with a U was up to 1.5 eV too narrow.", "r²SCAN+U+rVV10 can choose the wrong magnetic order, or give one to a crystal that really has none.", "A U can give moments to a compound with one d electron that really has none, as it does the metal SrVO₃, and VO₂, whose ions really pair."], "caution": "Some of these results are doubtful; see the notes after them.", "structure": {"cell": {"a": 12.86, "b": 8.008, "c": 6.422, "beta": 99.16}, "sites": [["Rb", "4i", 0.3535, 0, 0.2195], ["V", "2a", 0, 0, 0], ["I", "8j", 0.1078, 0.246, 0.2554], ["Br", "4i", 0.1351, 0, 0.784]], "relaxed_in": "r²SCAN+U+rVV10 (U = 1 eV on V)", "starting_structure": "a calculated one from the Alexandria database"}, "values": {"refractive_index_at_long_wavelengths": 2.46, "electronic_permittivity": 6.09, "refractive_index_at_589_nm": 1.76, "refractive_index_at_589_nm_by_polarisation": {"at 36° from a": 1.29, "at 45° from c": 1.92, "along b": 2.06}, "birefringence_at_long_wavelengths": 0.445, "birefringence_at_589_nm": 0.771, "abbe_number": null, "onset_of_direct_absorption_at_1_per_μm_eV": 1.09, "onset_above_band_gap_eV": 0.05, "onset_of_direct_absorption_at_10_per_μm_eV": 1.4, "direct_absorption_at_589_nm_per_μm": 9.1, "efficiency_of_an_ideal_solar_cell_0.5_μm_thick_by_direct_absorption_percent": 30.2}, "ground_state": {"method": "r²SCAN+U+rVV10", "program": "dft", "energy_above_hull_meV_per_atom": 94, "magnetic_order": "ferromagnetic", "kind_of_order_is_decided_in_this_method": false}, "notes_on_the_results": {"notes": ["Every transition is moved up by 0.80 eV, which makes the least direct gap 1.09 eV, as in HSE06. The band gap in HSE06 is 1.04 eV, and without a phonon or the flip of a spin nothing is absorbed between the two.", "The transition across r²SCAN+U+rVV10's least direct gap, at a point near k = (0.23, 0, 0.34), is weak: its Kane energy 2|p|²/m is 0.09 eV, as a mean over polarisations. The first transition at that point whose mean Kane energy is 1 eV or more lies 2.45 eV higher.", "Some polarisation reaches 1 per μm at 1.09 eV, and at 1.22 eV all of them do, a spread of 0.13 eV. The first polarisation lies at 13° from c and the last along b, 90° apart.", "Up to 8 eV, the mean ε₂, smoothed by 0.1 eV, has peaks of 6.2 at 1.6 eV, 4.0 at 3.8 eV and 1.9 at 5.1 eV.", "Light of 589 nm lies above the direct gap, so the index there is the real part of a complex one, which we haven't tested and which can change fast with the wavelength. The mean index rises by 0.5989 from 656 to 486 nm, for an Abbe number of 1.3, which doesn't count, since the crystal absorbs at or near those wavelengths.", "The mean indices, the absorption, its onsets and the efficiency are from n and k averaged over the three principal polarisations, whose permittivities are the eigenvalues of the complex tensor. The electronic permittivity is the mean of those eigenvalues in the static limit, and so needn't be the mean index squared. At 589 nm the three polarisations have indices of 1.29, 1.91 and 2.06, and coefficients 4πk/λ of 21, 2.9 and 3.3 per μm. The onsets that are given for single polarisations are for linear ones, which needn't be these. Where the polarisations differ much, a real film or powder can be far from their mean, depending on its grains' size and orientation.", "Sunlight (AM1.5G) offers 46.0 mA/cm² above the band gap of 1.04 eV, of which a film 500 nm thick on a mirror, with no reflection at its front, absorbs 43.8. With only the radiative loss of a perfect absorber with that gap, a film's efficiency would be 30.2%. That is as uncertain as the absorption near the edge.", "The shift exceeds the gap that it corrects, so the strength of the absorption near the edge is uncertain. Where that absorption is strong, the index is uncertain too, even at long wavelengths. In a magnet one shift for all transitions is crude, and those within an ion's own shell, which colour many such crystals, are missing. If p, d or f levels of I form a band edge, spin–orbit coupling mixes them, which can brighten a weak or forbidden transition, though not one that parity forbids, and can shrink the spread between polarisations.", "The remaining notes are on the crystal's structure and ground state.", "The magnetic order is undecided, since the lowest states are too close to rank with confidence."]}, "run_times": {"this_property": ["HSE06 single point with band energies (9 atoms, 36 k-points, bands at 6 k-points, spin-polarised): 46 s on 16 vCPUs (Intel Xeon).", "r²SCAN+U+rVV10 single point with independent-particle optics (9 atoms, 144 k-points, 118 bands, k·p interpolation between the k-points, spin-polarised): 78 s on 16 vCPUs (Intel Xeon).", "r²SCAN+U+rVV10 single point with independent-particle optics (9 atoms, 144 k-points, 1 k-point for the optics, 18 empty bands, spin-polarised): 64 s on 16 vCPUs (Intel Xeon).", "Together these used 50 vCPU-minutes."]}}